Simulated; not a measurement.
{"film": "amorphous In–Ga oxide (In:Ga = 3:1)", "defect": "an oxygen vacancy", "series": "Oxygen vacancies in amorphous In–Ga oxide (In:Ga = 3:1), from site to site", "method": "Plane-wave PAW DFT in our DFT code, at the one k-point (¼, ¼, ¼) and at the film's own fixed lattice. r²SCAN found the structures, with the middle of a smooth cutoff at 330 eV in the searches and then at 540 eV. HSE06, DD-PBE0 and HISS are single points at those structures, at 510 eV. DD-PBE0 has 1/ε∞ = 0.255 of exact exchange, by the film's calculated ε∞, and HISS is a double range-separated hybrid. An even number of electrons was relaxed without spin, and then tested for a lower magnetic state in r²SCAN, but in the hybrids only at saddles with a narrow gap. \"HSE06, relaxed\" is no single point, but has each structure converged again in HSE06. At each charge DFT relaxed starting structures about the site, and for a full shell that stayed there a learned potential proposed more. The lowest form at the site was taken, which needn't be the lowest in the cell. Where hops were searched, it then settled, step by step, into any lower minimum that it reaches with its electrons kept, either over less than 0.2 eV or, if that minimum is no hop away, by a way no higher than its lowest hop. Values are for the settled form unless they say otherwise. A vacancy lies at that O site of the perfect film which is left over when all O are matched to those by the least movement, so it can move while trapped electrons stay on some of the same metals. An ionised one often settles at another site, and its main level then includes that move. Annealing, which wasn't done, would let an ionised one find lower sites and the glass close up further about it, and so raise its levels. A formation energy has the Fermi level at the conduction edge, counts O from ½O₂ and H from ½H₂ at rest, and has Kumagai and Oba's correction for a charge's images. A level (q/q′) is the Fermi level at which those charges tie. Levels are counted from the same method's conduction edge in the perfect cell, with its atoms at rest, so a negative one is in the gap and a positive one in the band. That edge is at Γ, from a 2×2×2 mesh. Electrons that spread over more than a quarter of the atoms are the band's, and give no value. Atoms' shares and charges, lengths and harmonic wavenumbers are r²SCAN's. A free energy adds the ideal gas and three modes for each atom that comes or goes, and no other change in the film's vibrations or edges. To see whether the glass itself had relaxed, each full shell's form was undone, with any missing O put back in the best of up to 25 holes. A form one hop away wasn't, and may include such a gain. It's the end of one of the lowest few hops, and others may end lower. In, Ga and Zn count as bonded to O within 2.65, 2.35 and 2.5 Å, and to H within 2.45, 2.2 and 2.25. A bond to O is broken or made if it passes that by 0.15 Å on both sides. Coordinates are in Å from the O, the vacant site, the H or the middle of two H.", "film's_making": "The film is modelled by 8 cubic, periodic and stoichiometric cells of 180 atoms, with no surface and no hydrogen of their own. A learned potential cooled each from a melt, at 10 K/ps from 1,900 to 700 K, at no pressure. r²SCAN relaxed the cells to zero pressure, though a cube keeps a shear stress of about 1 GPa, and aged them: it put a vacancy (neutral, and +2) or a proton at each O, or a hydride beside each metal atom, relaxed, undid that and relaxed again, and kept any form that was over 0.04 eV lower with no O–O or metal–metal bond. A wider search can still find lower ones. A sputtered or ALD film isn't made so, and its structure may differ.", "known_errors": "At 34 sites r²SCAN's search was repeated with twice the effort and another seed. Of their 60 forms, 49 kept their energy within 0.05 eV. Seven came out lower, by up to 0.4 eV (about 30% of r²SCAN's gap), and four higher, by up to 0.75. Forms in five compositions were relaxed again in cells eight times as large, in r²SCAN at the lower cutoff and with no new search. Some bare vacancies then gave their electrons to the band, and fell by 0.4 to 1.5 eV (30% of r²SCAN's gap or more), so the small cell can hold forms that a film wouldn't. They were all three neutral ones whose filled level lay within 0.3 eV of the conduction edge, three of 13 from there to 0.7, and seven of nine at +1 within 0.6, but none of 13 deeper forms. With electrons kept at the defect, 39 levels moved by 0.05 eV (root mean square; 4% of that gap), and 81 formation energies by 0.06, but 20 others, in which more than five atoms move over 0.5 Å, by 0.18 (15%). At the same structures, 16 r²SCAN levels differed in VASP by 0.04 eV, and 40 formation energies by 0.07 (root mean squares; 3 and 5% of the gap). From each method's conduction edge, 29 levels lay on average 0.57 eV higher in r²SCAN than in the RPA with G₀W₀'s edge, and 0.40 higher in HSE06 (19 and 14% of G₀W₀'s gap). DD-PBE0's and HISS's differed from the RPA's by 2 and 5% of it (root mean squares), though their gaps are 17% wider. Where the ionised vacancy barely stays at its site, how far it settles depends on the search. ", "lab_check": "We found no measured thermodynamic level or formation energy of this defect in an amorphous film, so those and their trends with composition are unchecked. In crystalline ZnO, each method makes the vacancy deep, with no stable +1 charge, as is observed. Its filled level's depth there was 32% (1.0 eV) less than its absorption peak's energy in HSE06, which misses our bar of 0.8 eV, and 9 to 11% less in DD-PBE0 and HISS. With no bar set, 53 neutral vacancies' filled levels in amorphous InGaZnO₄ were compared with the mean optical depths of states in two sorts of transistor, which were put down to vacancies only by comparison with DFT. On average HSE06's were 17 and 31% too shallow, DD-PBE0's 36 and 13% too deep, and HISS's within 15%. HSE06's gap of amorphous InGaZnO₄ is 21% under measured ones, and DD-PBE0's and HISS's are 8 to 9% over.", "cell": {"atoms": "In54 Ga18 O108", "side_Å": 13.25, "film's_density_g/cm³": 6.51}, "site": "cell 8, site 112 (In3Ga), an O that was chosen at random, apart from its cell's others", "that_O_in_the_perfect_film": {"its_metals_(and_how_many_O_each_has)": "Ga at 1.92 Å (5 O), In at 2.11 Å (6 O), In at 2.16 Å (5 O), In at 2.49 Å (6 O)", "Bader_charge_e": -1.3, "electron's_potential_energy_over_the_mean_at_O_eV": -0.34, "atoms_within_3.5_Å_xyz": "O 0.00 0.00 0.00; Ga -1.88 -0.10 0.37; In 0.78 1.28 -1.49; In 0.32 -2.13 -0.13; In 0.00 1.76 1.77; O -1.45 -2.00 1.18; O -0.20 2.77 -0.16; O -1.62 0.45 2.24; O -0.90 0.98 -2.73; O -2.64 1.58 -0.08; O -0.36 -2.32 -2.04; O 2.07 1.74 1.81; O -2.99 -1.07 -0.83; O 2.23 -2.37 0.58"}, "cell's_gap_eV": {"r²SCAN": 1.32, "HSE06": 2.29, "DD-PBE0": 3.03, "HISS": 3.22, "HSE06, relaxed": 2.32}, "calculated_static_permittivity_in_the_correction": 15.0, "charges": [{"charge": "+2", "starting_structures": "28, of which 8 went to another place or bonding", "has_settled_at_another_O_site": {"its_metals_(and_how_many_O_each_has)": "In at 2.10 Å (6 O), In at 2.12 Å (5 O), Ga at 2.17 Å (5 O), In at 2.21 Å (7 O)", "Bader_charge_e": -1.31, "electron's_potential_energy_over_the_mean_at_O_eV": 0.28}, "from_the_chosen_site_Å": 4.2, "film's_change": {"furthest_move": "O by 2.71 Å", "move_over_0.5_Å": "13 O, 2 Ga and 3 In", "bonds_broken": "12 In–O and 2 Ga–O", "bonds_made": "11 In–O and 2 Ga–O"}, "atoms_within_3.5_Å_xyz": "In 0.28 2.04 -0.60; In -1.20 -0.37 1.74; O -1.31 1.55 0.76; O -1.11 -1.85 0.23; O 1.99 -1.39 -0.30; O 2.03 1.45 0.22; In 0.29 -2.24 -1.26; Ga 2.36 -0.29 1.13; O 0.95 -0.39 2.45; O -0.56 1.73 -2.44; O -0.44 -1.40 -2.99", "formation_energy_eV": {"r²SCAN": 1.27, "HSE06": 1.37, "DD-PBE0": 2.03, "HISS": 2.43, "HSE06, relaxed": 1.43}, "of_which_the_images'_correction_in_r²SCAN_eV": 0.31, "formation_energy_at_the_chosen_site,_before_it_settles_eV": {"r²SCAN": 3.91, "HSE06": 4.01, "DD-PBE0": 4.68, "HISS": 5.1, "HSE06, relaxed": 4.06}}, {"charge": "+1", "starting_structures": "4", "trapped_electrons": {"of_the_highest_filled_level": "In with 5 O has 22% (and gains 0.35 e), In with 4 O has 14% (and gains 0.25 e)", "closest_of_those_metals": "In–In at 3.60 Å, against 3.70 in the perfect film"}, "film's_change": {"furthest_move": "Ga by 0.55 Å", "move_over_0.5_Å": "1 Ga", "bonds_made": "1 Ga–O"}, "trapped_electrons'_Kohn–Sham_level_eV": {"r²SCAN": -0.34, "HSE06": -0.75, "DD-PBE0": -1.42, "HISS": -1.24, "HSE06, relaxed": -0.75}, "formation_energy_eV": {"r²SCAN": 4.09, "HSE06": 4.08, "DD-PBE0": 4.44, "HISS": 4.89, "HSE06, relaxed": 4.12}, "of_which_the_images'_correction_in_r²SCAN_eV": 0.08}, {"charge": "0", "starting_structures": "35", "trapped_electrons": {"of_the_highest_filled_level": "In with 4 O has 25% (and gains 0.78 e), In with 4 O has 12% (and gains 0.36 e)", "closest_of_those_metals": "In–In at 3.01 Å, against 3.70 in the perfect film"}, "film's_change": {"furthest_move": "Ga by 0.53 Å", "move_over_0.5_Å": "1 Ga and 1 In", "bonds_broken": "2 In–O", "bonds_made": "1 Ga–O"}, "atoms_within_3.5_Å_xyz": "In 0.80 0.90 -1.13; In 0.34 -1.93 -0.18; Ga -2.34 -0.15 0.65; O -1.46 -1.84 1.15; In -0.05 1.89 1.87; O -0.25 2.67 -0.11; O -1.58 0.51 2.30; O -0.74 1.07 -2.77; O -2.66 1.54 -0.11; O -0.38 -2.31 -2.06; O 2.02 1.73 1.79; O 2.25 -2.30 0.58; O -3.04 -1.13 -0.83", "trapped_electrons'_Kohn–Sham_level_eV": {"r²SCAN": -0.63, "HSE06": -1.16, "DD-PBE0": -1.85, "HISS": -1.68, "HSE06, relaxed": -1.22}, "formation_energy_eV": {"r²SCAN": 3.93, "HSE06": 3.72, "DD-PBE0": 3.75, "HISS": 4.18, "HSE06, relaxed": 3.71}}], "level_(+2/0)_from_the_conduction_edge_eV": {"r²SCAN": 1.33, "HSE06": 1.18, "DD-PBE0": 0.86, "HISS": 0.87, "HSE06, relaxed": 1.14}, "stable_charge_at_the_conduction_edge,_before_any_hop": {"r²SCAN": "+2", "HSE06": "+2", "DD-PBE0": "+2", "HISS": "+2", "HSE06, relaxed": "+2"}, "those_methods_agree_on_it": true, "levels_with_every_charge_at_the_chosen_site_eV": {"(+2/0)": {"r²SCAN": 0.01, "HSE06": -0.15, "DD-PBE0": -0.46, "HISS": -0.46, "HSE06, relaxed": -0.18}, "(+2/+1)": {"r²SCAN": 0.18, "HSE06": 0.08, "DD-PBE0": -0.23, "HISS": -0.21, "HSE06, relaxed": 0.06}, "(+1/0)": {"r²SCAN": -0.16, "HSE06": -0.37, "DD-PBE0": -0.69, "HISS": -0.72, "HSE06, relaxed": -0.41}}, "correlation_energy_U_there,_the_second_electron's_level_less_the_first's_eV": {"r²SCAN": -0.34, "HSE06": -0.45, "DD-PBE0": -0.46, "HISS": -0.51, "HSE06, relaxed": -0.47}, "notes": ["At charge +2, it settled further once its search was pooled with another in this cell.", "At charge +1, in r²SCAN, the highest filled level lies over the conduction edge or within 0.6 eV of it, so in a larger cell the band may take its electrons."], "note_on_the_runs": "A run of rough relaxations has up to four, with the time of all and the steps of the longest.", "run_times": ["rough r²SCAN relaxations of a search, in our DFT code, 19 runs (179 to 180 atoms): 46 to 579 s each on 8 vCPUs (AMD EPYC, Intel Xeon).", "relaxations with a learned potential, and not DFT, 2 runs (179 atoms): 6 to 10 s each on one shared H100.", "rough r²SCAN relaxations of a search, in our DFT code, 12 runs (179 to 180 atoms): 142 to 1,761 s each on 4 vCPUs (AMD EPYC, AMD EPYC 9755).", "r²SCAN relaxation and single point, in our DFT code, 6 runs (179 to 180 atoms): 190 to 505 s each on 8 vCPUs (AMD EPYC, AMD EPYC 9755, Intel Xeon).", "single points in HSE06, DD-PBE0, HISS, with the search for lower states, in our DFT code, 5 runs (179 to 180 atoms): 49 to 125 s each on one H100.", "HSE06 relaxation and single point, in our DFT code, 5 runs (179 to 180 atoms): 22 to 66 s each on one H100.", "the molecule O₂ in each method, in our DFT code (2 atoms): 43 s on one H200.", "r²SCAN force constants by finite differences, in our DFT code (180 atoms): 541 s on 8 vCPUs (Intel Xeon).", "single points in r²SCAN, HSE06, DD-PBE0, HISS, with the search for lower states, in our DFT code (180 atoms): 147 s on one H100.", "single points in HSE06, with the search for lower states, in our DFT code (180 atoms): 44 s on one H100."]}